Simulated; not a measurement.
{"property": "migration barrier, by several methods", "host": "ZnO", "host_structure": "wurtzite", "defect": "interstitial C", "charge": 4, "unpaired_electrons": 0, "definition": "The highest point of the lowest path that was found on which the guest can travel without end in at least one direction, counted from the defect's lowest form (a form is a relaxed local minimum), at a fixed charge and spin. As for diffusion in equilibrium, the path needn't pass through that form, though a guest that starts there has to get out of it first. The guest may take a host atom's site while that atom stays beside it (within 3.3 Å for the lowest form, unless the path has a lower one, and about 4.7 Å on the way, or 0.3 Å more in the larger cell). It leaves out the energy to form the defect, and any trapping at others. That path is r²SCAN's, for travel within the (0 0 1) plane. A rough first look in r²SCAN tried the charges +4, +2, 0 and −2, and set aside −2, for which it had no lowest form that held its carriers. This one was taken as the lowest of the rest over part of the gap. It needn't be the stable one at a given Fermi level.", "in_every_method": "The structures are r²SCAN's, in fixed supercells on the host's r²SCAN lattice, and the other methods' values are at those. A method shares the doubts of those that it builds on. There is no zero-point, thermal or spin–orbit term, and the two functionals have no added dispersion term. The values are for supercells with no spin polarisation, and a state with opposite moments on two parts of the defect can be lower. A charged cell has a uniform background, and no correction, which would nearly cancel in a barrier.", "check_against_measurements": "The only measured barriers of interstitials in oxides were of H, Li and He in TiO₂, SnO₂ and In₂O₃. The methods agreed far better with each other than with those. The search can miss a lower form or path, which no later method would mend, and a measured barrier can include trapping or be along a harder direction.", "methods": [{"method": "r²SCAN", "program": "dft", "how": "Plane-wave PAW DFT, on the host's r²SCAN lattice, with the supercell fixed and all atoms free. Forms were relaxed from many starts and joined by climbing-image elastic bands, in r²SCAN at 420 eV, in 96 sites with one mean-value k-point. The search then went on from its low forms and hops in 300 sites with one mean-value k-point. In all it took 141 relaxations and 126 bands in r²SCAN. r²SCAN's barrier is from single points on the deciding structures, at 520 eV with 2×2×2 k-points. Those runs were made earlier, and aren't among the times below.", "known_error": "It missed 5 measured barriers in oxides by 0.42 eV on average (at worst 1.16 too low).", "barrier_eV": 1.48}, {"method": "HSE06", "program": "dft", "how": "r²SCAN's value, plus the change from r²SCAN to HSE06 in self-consistent single points, in 96 sites at 520 eV with one mean-value k-point.", "known_error": "It missed 5 measured barriers in oxides by 0.44 eV on average (at worst 1.17 too low).", "barrier_eV": 1.52}, {"method": "RPA+ on r²SCAN's orbitals", "program": "dft", "how": "r²SCAN's value, plus the change from r²SCAN to exact exchange with random-phase correlation and a local short-range correction, evaluated once on r²SCAN's orbitals. That is for the whole cell of 96 sites at 500 eV, without the cores' correlation, at the one k-point (½, ½, 0).", "known_error": "It missed 5 measured barriers in oxides by 0.47 eV on average (at worst 1.16 too low). Another k-point moved its change by up to 0.24 eV in a test with a small gap, and by 0.03 or less in four others.", "barrier_eV": 1.49, "each_run_with_its_scf": ["31.7 minutes on 32 vCPUs, with 26 GiB", "31.1 minutes on 32 vCPUs, with 26 GiB"]}, {"method": "RPA+ on HSE06's orbitals", "program": "dft", "how": "HSE06's value, plus the change from HSE06 to exact exchange with random-phase correlation and a local short-range correction, evaluated once on HSE06's orbitals. That is for the whole cell of 96 sites at 500 eV, without the cores' correlation, at the one k-point (½, ½, 0).", "known_error": "It missed 5 measured barriers in oxides by 0.47 eV on average (at worst 1.16 too low). Other k-points moved its change by up to 0.05 eV in five hops in Si and Ge.", "barrier_eV": 1.5, "each_run_with_its_scf": ["34.8 minutes on 32 vCPUs, with 35 GiB", "43.3 minutes on 32 vCPUs, with 35 GiB"]}, {"method": "CCSD(T) embedded in RPA+", "program": "dft", "how": "The value in RPA+ on HSE06's orbitals, plus the change when coupled cluster with singles, doubles and perturbative triples replaces it for 72 electrons on and around 1 C, 4 O and 4 Zn, in the same cell and at the same k-point. It keeps about 8 to 11 virtual natural orbitals for each occupied one, with an MP2 correction for more. The rest of the crystal stays in RPA+.", "known_error": "It missed 5 measured barriers in oxides by 0.46 eV on average (at worst 1.13 too low). A larger region or more virtual orbitals moved it by up to 0.03 eV in five simple closed-shell hops.", "barrier_eV": 1.52, "each_run_with_its_scf_and_rpa": ["99.7 minutes on 32 vCPUs, with 43 GiB", "93.8 minutes on 32 vCPUs, with 43 GiB"]}], "warnings_in_those_runs": {"correlation_precision": "With these settings, the correlated method runs partly below double precision."}, "structures": {"about": "r²SCAN's places in the smaller cell, in Å, of the atoms near the change, at the minimum and then at the saddle, where like atoms are paired by nearness. The saddle needn't lie beside the minimum, so the arrows needn't show a single hop, and an atom's periodic image may be nearer to the guest than the place that is shown. A star marks CCSD(T)'s region.", "unit_cell_ang": [[3.235, 0.0, 0.0], [-1.618, 2.802, 0.0], [0.0, 0.0, 5.211]], "supercell_ang": [[0.0, 0.0, 10.422], [0.0, 11.207, 0.0], [-9.705, -5.603, 0.0]], "atoms": ["C* 0.00 0.00 0.00 → 0.00 -0.58 -0.21", "O* 0.00 1.29 0.03 → 0.00 0.76 -0.35", "O* 0.00 -1.88 -2.58 → 0.00 -1.50 -1.86", "O* 1.12 -0.65 0.03 → 1.15 -1.05 0.28", "O* -1.12 -0.64 0.03 → -1.15 -1.05 0.28", "Zn* 1.64 -0.94 -2.26 → 1.70 -0.87 -2.49", "Zn* -1.64 -0.94 -2.26 → -1.70 -0.87 -2.48", "Zn* 0.00 -3.76 -2.02 → 0.00 -3.59 -1.80", "Zn* 0.00 -1.91 -4.60 → 0.00 -1.89 -5.01", "Zn 2.00 1.15 0.94 → 1.81 0.91 0.76", "Zn -2.00 1.15 0.94 → -1.81 0.91 0.76", "Zn 0.00 1.89 -2.26 → 0.00 1.84 -2.20", "Zn 0.00 -2.31 0.94 → 0.00 -2.49 1.31", "Zn 0.00 4.05 0.77 → 0.00 4.10 0.77", "O 1.63 0.94 -2.58 → 1.68 1.02 -2.68", "O -1.63 0.94 -2.58 → -1.68 1.02 -2.68", "O 0.00 -3.86 -0.03 → 0.00 -3.94 0.14", "O 1.63 -0.94 -5.12 → 1.65 -0.91 -5.04", "O -1.63 -0.94 -5.12 → -1.65 -0.91 -5.04", "O 0.00 -3.77 -5.14 → 0.00 -3.79 -5.03", "O 1.63 0.95 2.75 → 1.62 0.94 2.66", "O -1.64 0.95 2.75 → -1.63 0.94 2.66", "O -1.62 -4.68 -2.58 → -1.56 -4.58 -2.49", "O 1.62 -4.67 -2.58 → 1.56 -4.58 -2.49", "O -3.25 -1.88 -2.57 → -3.28 -1.88 -2.60", "O 3.25 -1.88 -2.57 → 3.28 -1.88 -2.61"]}, "run_times": ["r²SCAN single point, in the DFT code, 2 runs (97 atoms): 16 to 17 s each on 16 vCPUs (AMD EPYC).", "HSE06 single point, in the DFT code, 2 runs (97 atoms): 67 to 70 s each on 16 vCPUs (AMD EPYC).", "RPA+ single point on r²SCAN's orbitals, in the DFT code, 2 runs (97 atoms): 1,867 to 1,902 s each on 32 vCPUs (AMD EPYC).", "RPA+ single point on HSE06's orbitals, in the DFT code, 2 runs (97 atoms): 2,091 to 2,597 s each on 32 vCPUs (AMD EPYC).", "CCSD(T) within RPA+ single point on HSE06's orbitals, in the DFT code, 2 runs (97 atoms): 5,629 to 5,981 s each on 32 vCPUs (AMD EPYC)."]}